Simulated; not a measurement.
{"formula": "La5Ga2Ge5", "space_group": "C2/m", "property": "electric field gradients and quadrupole couplings", "method": {"name": "r²SCAN", "program": "dft", "known_error": "In our tests on 74 crystals, 83 quadrupole couplings of various elements lay typically 10% from the measured ones, and within 25% four times in five, though small ones can be far off."}, "notes": ["The gradients are for atoms at rest. Vzz is the tensor's principal value of largest size. A coupling is the size of eQVzz/h, for the isotope's tabulated quadrupole moment Q (Stone, IAEA, INDC(NDS)-0833, 2021). A site's number counts its element's sites in the structure's order."], "caution": "Some of these results are doubtful; see the notes after them.", "structure": {"cell": {"a": 15.437, "b": 4.252, "c": 11.761, "beta": 127.48}, "sites": [["La", "2a", 0, 0, 0], ["La", "4i", 0.3173, 0, 0.421], ["La", "4i", 0.3708, 0, 0.1779], ["Ga", "4i", 0.3791, 0, 0.7361], ["Ge", "2c", 0, 0, 0.5], ["Ge", "4i", 0.0635, 0, 0.3199], ["Ge", "4i", 0.301, 0, 0.8688]], "relaxed_in": "r²SCAN", "starting_structure": "a calculated one from the Alexandria database"}, "values": {"sites": {"La1": {"Vzz_1e21_V_per_m2": -3.9, "asymmetry": 0.65, "isotope": "139La", "quadrupole_coupling_size_MHz": 19.4, "highest_NQR_line_MHz": 3.98}, "La2": {"Vzz_1e21_V_per_m2": 10.9, "asymmetry": 0.39, "isotope": "139La", "quadrupole_coupling_size_MHz": 54.4, "highest_NQR_line_MHz": 11.5}, "La3": {"Vzz_1e21_V_per_m2": 13.5, "asymmetry": 0.15, "isotope": "139La", "quadrupole_coupling_size_MHz": 67.3, "highest_NQR_line_MHz": 14.4}, "Ga": {"Vzz_1e21_V_per_m2": -3.07, "asymmetry": 0.37, "Vzz_axis": "at 70° to its shortest bond (to Ge)", "isotope": "69Ga", "quadrupole_coupling_size_MHz": 12.7, "highest_NQR_line_MHz": 6.49}, "Ge1": {"Vzz_1e21_V_per_m2": 19.9, "asymmetry": 0.3, "isotope": "73Ge", "quadrupole_coupling_size_MHz": 94.1, "highest_NQR_line_MHz": 15.6}, "Ge2": {"Vzz_1e21_V_per_m2": -8.05, "asymmetry": 0.04, "isotope": "73Ge", "quadrupole_coupling_size_MHz": 38.2, "highest_NQR_line_MHz": 6.36}, "Ge3": {"Vzz_1e21_V_per_m2": -5.44, "asymmetry": 0.97, "isotope": "73Ge", "quadrupole_coupling_size_MHz": 25.8, "highest_NQR_line_MHz": 3.95}}}, "ground_state": {"method": "r²SCAN", "program": "dft", "energy_above_hull_meV_per_atom": 50, "magnetic_order": "none"}, "notes_on_the_results": {"notes": ["By Löwdin's projections, Ga's p orbital along the axis of Vzz holds 0.84 electrons, and the two across it 0.71 each on average. These counts move charge from anions to cations, so they compare only between sites with like neighbours, and to about 0.03 electron. In our tests an imbalance of under 0.2 electron followed the gradient poorly.", "At La1, La2, La3, Ge1, Ge2 and Ge3, a coarser mesh of k-points may change the gradient by up to a quarter, or by 0.04 × 10²¹ V/m² where it is small.", "Where the asymmetry is near 1, Vzz's sign and axis say little."]}, "run_times": {"this_property": ["r²SCAN single point with electric field gradients, 2 runs (12 atoms): 32 s (300 k-points) and 38 s (675 k-points) on 16 vCPUs (Intel Xeon).", "r²SCAN single point (12 atoms, 300 k-points): 26 s on 16 vCPUs (Intel Xeon).", "Together these used 26 vCPU-minutes."]}}